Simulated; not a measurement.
{"formula": "BaHfS3", "space_group": "C2/m", "property": "band gap", "method": {"name": "HSE06, without phonons or spin–orbit coupling, but for the values that name the coupling", "program": "dft", "known_error": "In our tests on 150 semiconductors to which it gave 1 to 4 eV, HSE06 missed the measured gap by 0.3 eV on average, and was up to about 1 eV too narrow in ionic ones."}, "notes": ["HSE06's band edges were sought on its k-mesh, at points where the ground state's bands lie at or near their edges, and where its own levels pointed to a narrower gap. So a place that symmetry doesn't fix is usually taken from those bands, and is only rough.", "The change that spin–orbit coupling makes to the gap is from HSE06 made self-consistent with it.", "In our tests on 16 gaps under 4 eV, HSE06 with the coupling was 0.2 eV narrower than measured on average, and it can be 1 eV narrower in an ionic crystal.", "Coordinates of k are in the reciprocal axes of the conventional cell."], "caution": "The crystal's structure or ground state is in some doubt; see the notes after the results.", "structure": {"cell": {"a": 11.922, "b": 6.859, "c": 6.261, "beta": 100.09}, "sites": [["Ba", "4i", 0.3351, 0, 0.2646], ["Hf", "2a", 0, 0, 0], ["Hf", "2c", 0, 0, 0.5], ["S", "4i", 0.1699, 0, 0.8082], ["S", "8j", 0.0859, 0.2513, 0.2802]], "relaxed_in": "r²SCAN+rVV10", "starting_structure": "a calculated one from the Alexandria database"}, "values": {"band_gap_eV": 1.12, "gap_type": "indirect, but nearly direct", "valence_top_at": "near k = (0, 0, 0.21)", "conduction_bottom_at": "Γ", "least_direct_gap_eV": 1.14, "least_direct_gap_at": "Γ", "band_gap_with_spin_orbit_eV": 1.07, "gap_type_with_spin_orbit": "direct, or nearly so", "least_direct_gap_with_spin_orbit_eV": 1.07}, "ground_state": {"method": "r²SCAN+rVV10", "program": "dft", "energy_above_hull_meV_per_atom": 51, "band_gap_eV": 0.63, "band_gap_with_spin_orbit_eV": 0.59, "magnetic_order": "none"}, "notes_on_the_results": {"notes": ["At their nearest, the two edges' k-points lie 0.21 Å⁻¹ apart.", "The remaining notes are on the crystal's structure and ground state.", "The crystal lies 51 meV per atom above another structure of this formula, one from the Materials Project in space group Pnma."]}, "run_times": {"this_property": ["HSE06 single point with band energies, 2 runs (10 atoms, bands at 1 k-point): 8 s (18 k-points) and 15 s (64 k-points) on 16 vCPUs.", "HSE06+SOC single point with band energies (10 atoms, 18 k-points, bands at 1 k-point): 85 s on 16 vCPUs (Intel Xeon).", "Together these used 29 vCPU-minutes."]}}